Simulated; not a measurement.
{"formula": "Lu2Si2O7", "space_group": "P4_32_12", "property": "dielectric response", "method": {"name": "r²SCAN perturbation theory, at 0 K", "program": "dft", "known_error": "In our tests against measurements, in r²SCAN, electronic permittivities of main-group and closed-shell compounds were typically 4% too high (65 crystals), and static ones under 20 were 4% off (85, mostly measured at room temperature)."}, "notes": ["The indices and the reflectance, at normal incidence, hold well below the gap and above the vibrations, and the polarisability is by Clausius and Mossotti's relation. A single permittivity is a mean over directions, and the single index and the reflectance follow from the mean electronic permittivity. The principal indices are listed lowest first, and the birefringence is their spread.", "Tensors have x along a and y in the plane of a and b, and a Born tensor is that of the atom at its site's listed position, with a row for each direction of the field. An element's sites are numbered in the structure's order.", "The listed frequencies are harmonic, at Γ and transverse, with each degenerate set given once. Stability away from Γ wasn't calculated.", "The static permittivity is for a cell that keeps its shape, so it leaves out any part from a piezoelectric strain.", "The remaining notes are on the crystal's structure and ground state.", "A real form can lie above another if it is made at high pressure or temperature. DFT can also misrank two forms, as r²SCAN puts rutile above anatase, and hcp Co above bcc.", "The gap in r²SCAN is typically 20 to 30% too narrow, by our tests."], "caution": "The crystal's structure or ground state is in some doubt; see the notes after the results.", "values": {"static_permittivity": 9.43, "electronic_permittivity": 3.29, "ionic_permittivity": 6.15, "refractive_index": 1.81, "principal_refractive_indices": [1.804, 1.818, 1.818], "birefringence": 0.014, "reflectance_below_the_gap": 0.084, "electronic_polarisability_Å3_per_formula_unit": 13.3, "static_permittivity_tensor": [[9.0, 0, 0], [0, 9.0, 0], [0, 0, 10.3]], "electronic_permittivity_tensor": [[3.31, 0, 0], [0, 3.31, 0], [0, 0, 3.25]], "born_charges_e": [{"site": "Lu", "mean": 3.69, "tensor": [[3.53, 0.15, -0.11], [0.1, 3.94, -0.01], [-0.08, 0.01, 3.61]]}, {"site": "Si", "mean": 3.43, "tensor": [[3.81, 0.05, -0.05], [0.04, 2.98, -0.31], [0.11, -0.13, 3.5]]}, {"site": "O1", "mean": -1.91, "tensor": [[-1.36, -0.09, -0.2], [-0.09, -1.36, 0.2], [-0.18, 0.18, -3.0]]}, {"site": "O2", "mean": -2.03, "tensor": [[-2.65, -0.33, 0.17], [-0.24, -2.07, -0.01], [0.11, -0.04, -1.38]]}, {"site": "O3", "mean": -2.08, "tensor": [[-1.91, 0.29, 0.19], [0.38, -2.45, -0.09], [0.21, -0.11, -1.89]]}, {"site": "O4", "mean": -2.06, "tensor": [[-1.18, 0.03, -0.01], [0.06, -2.66, -0.31], [0.01, -0.29, -2.34]]}], "infrared_active_frequencies_cm-1": [64, 88, 110, 113, 126, 134, 151, 187, 190, 192, 193, 203, 204, 234, 243, 266, 271, 286, 295, 302, 322, 331, 346, 372, 407, 434, 446, 481, 488, 489, 510, 514, 535, 546, 554, 586, 689, 828, 832, 857, 891, 897, 932, 975, 998, 1010, 1020, 1056], "permittivity_that_each_adds": [0.04, 0.06, 0.0, 0.02, 0.0, 0.25, 0.01, 0.37, 0.2, 0.23, 0.15, 0.32, 0.59, 0.87, 0.05, 0.02, 0.77, 0.0, 0.0, 0.18, 0.11, 0.08, 0.01, 0.0, 0.12, 0.3, 0.01, 0.01, 0.18, 0.02, 0.07, 0.0, 0.0, 0.02, 0.06, 0.09, 0.12, 0.36, 0.09, 0.01, 0.01, 0.03, 0.0, 0.04, 0.04, 0.17, 0.06, 0.0], "other_optical_frequencies_cm-1": [66, 75, 76, 100, 101, 124, 133, 140, 165, 190, 193, 215, 215, 234, 239, 244, 260, 270, 283, 300, 301, 313, 357, 367, 370, 407, 414, 422, 438, 461, 488, 518, 529, 532, 549, 558, 567, 703, 720, 819, 825, 852, 876, 929, 935, 984, 991, 995, 1026], "highest_polar_longitudinal_frequency_cm-1": 1084}, "measured": ["Measured on Lu2Si2O7 (C2/m): refractive index 1.74 (Ce-doped)."], "structure": {"cell": {"a": 6.556, "c": 11.953}, "sites": [["Lu", "8b", 0.1247, 0.3523, 0.3841], ["Si", "8b", 0.0987, 0.1528, 0.8721], ["O", "4a", 0.185, 0.185, 0], ["O", "8b", 0.0286, 0.0684, 0.6248], ["O", "8b", 0.0535, 0.6649, 0.3238], ["O", "8b", 0.1385, 0.3058, 0.2017]], "relaxed_in": "r²SCAN", "starting_structure": "a measured one from the Crystallography Open Database"}, "ground_state": {"method": "r²SCAN", "program": "dft", "energy_above_hull_meV_per_atom": 9, "magnetic_order": "none"}, "notes_on_the_results": {"notes": ["Of the 6.15 that the ions add to the mean permittivity, 0.87 comes from the vibration at 234 cm⁻¹ (kinetic energy 64% O, 18% Si and 18% Lu), 0.77 from that at 271 cm⁻¹ (81% O and 12% Lu) and 0.59 from that at 204 cm⁻¹ (59% O, 23% Lu and 18% Si). The lowest vibration that adds 0.1 or more is at 134 cm⁻¹ (78% Lu and 15% O), and adds 0.25. The polar vibrations' mean frequency, weighted by what each adds and taken over inverse squares, is 244 cm⁻¹. That leaves out those under 110 cm⁻¹, which together add only 0.10.", "The lowest optical vibration's kinetic energy is 78% Lu and 15% O, and the highest one's 76% O and 23% Si.", "The remaining notes are on the crystal's structure and ground state.", "The crystal lies 9 meV per atom above another structure of this formula, a measured one (COD 8100597) in space group C2/m."]}, "run_times": {"this_property": ["r²SCAN DFPT Γ-point phonons, permittivity and Born charges with their ground state (44 atoms, 16 k-points, further k-points of its own for the field's response): 2.8 min on 16 vCPUs (AMD EPYC)."]}}